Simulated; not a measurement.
{"formula": "Pb3SbBr3", "space_group": "P2_1/m", "property": "lattice thermal conductivity", "of": {"temperature_K": 600}, "method": {"name": "the phonons' Boltzmann equation with three-phonon, four-phonon and isotope scattering, and wave-like tunnelling between branches, on forces from r²SCAN+rVV10", "program": "The DFT code, phono3py 4.13 and FourPhonon 1.3, with our own scripts for the force constants", "known_error": "In our tests near 300 K, some in PBEsol, crystals that were too anharmonic for this method or had imaginary modes came out at 0.3 to 4 times the measured value."}, "notes": ["The crystal is taken as perfectly ordered, and any mixing of its elements on one kind of site, as in a solid solution, would usually lower the conductivity, and greatly if their masses differ widely.", "An element's sites are numbered in the order in which the structure lists them.", "Wavevectors q are in the reciprocal axes of the conventional cell.", "The vibrations are calculated without spin–orbit coupling, which can shift them with such heavy atoms.", "The remaining notes are on the crystal's structure and ground state.", "The ground state's two gaps alone don't show whether spin–orbit coupling has inverted the bands.", "Without spin–orbit coupling, the gap in r²SCAN+rVV10 of a compound of Pb, Bi or Po can be far wider than the real one, as it is in PbTe and Bi₂Te₃.", "With spin–orbit coupling a gap in r²SCAN+rVV10 is usually too narrow, unless the bands are inverted, so it needn't be nearer the real one than the gap without."], "caution": "Some of these results are doubtful; see the notes after them.", "structure": {"cell": {"a": 8.814, "b": 4.565, "c": 12.359, "beta": 100.67}, "sites": [["Pb", "2e", 0.0798, 0.25, 0.381], ["Pb", "2e", 0.217, 0.25, 0.8963], ["Pb", "2e", 0.6013, 0.25, 0.3692], ["Sb", "2e", 0.1627, 0.25, 0.6409], ["Br", "2e", 0.0174, 0.25, 0.1217], ["Br", "2e", 0.5454, 0.25, 0.1225], ["Br", "2e", 0.6613, 0.25, 0.6269]], "relaxed_in": "r²SCAN+rVV10", "starting_structure": "a calculated one from the Alexandria database"}, "values": {"conductivity_W_per_m_K": null}, "ground_state": {"method": "r²SCAN+rVV10", "program": "dft", "energy_above_hull_meV_per_atom": 29, "magnetic_order": "none"}, "notes_on_the_results": {"notes": ["The conductivity isn't settled, since in displacements as large as thermal motion's at 600 K the cubic forces are 38.2% of the harmonic ones, and we trust force constants of the lattice at rest only up to 30%. The fitted force constants give no imaginary phonon.", "Its phonons' widths are on average 18.0% of their frequencies, counting none as over 100%, where we trust this perturbation theory only up to 8%. Without four-phonon scattering, whose calculated rates are unsure once they are so high, the mean width would be 11.0%. Much of the heat would pass by tunnelling between modes, which this method overestimates in a crystal of weakly bound layers, chains or molecules. The solution itself came to 0.27 W/(m K), as a mean over directions. That and the figures below may be far off, and count as no values. In our tests, crystals that were too anharmonic mostly came out at 0.4 to 0.9 times their measured conductivities, but CuI at 4 times. The force constants were fitted to the forces in 100 randomly displaced supercells, with Born charges found by perturbation theory with r²SCAN.", "By direction, the solution came to 0.22 W/(m K) along a, 0.37 along b and 0.22 along c, and its principal values are 0.21, 0.23 and 0.37. The lowest lies 29° from a. The lowest isn't settled, since much of it is tunnelling between modes, which this method overestimates across weakly bound layers or chains.", "The heat capacity is 1.18 MJ/(m³ K). In displacements as large as classical thermal motion's, the cubic forces are 38% of the harmonic ones. The strongest bonds set that figure, which says little of a loosely held atom. Over all the modes, most of which carry little heat, the phonons' widths are on average 18.0% of their frequencies, and would be 11.0% without four-phonon scattering. Four-phonon collisions make 28% of the scattering of those that carry the heat.", "Half of the heat is carried by phonons below 23 cm⁻¹, and nine tenths below 80, in a spectrum that reaches 142. Half is carried by free paths of over 1.7 nm, in modes that hold 2.4% of the heat capacity. Half is carried by phonons that are faster than 0.87 km/s, and half by those that live longer than 2.0 ps. These medians follow whichever modes still carry the heat, so more scattering can raise them.", "By frequency, in steps of 20 cm⁻¹ from zero, the shares of the heat are 44, 33, 7, 5, 5 and 2%, with 3% above 120. By branch, counted from the lowest at each wavevector, the first 6 carry 16, 22, 14, 7, 7 and 4%, and the other 36 together 30%.", "These are the 8 modes with the largest shares of the heat on this mesh of 525 wavevectors, each with its number of equivalent wavevectors, its frequency, speed and lifetime, and their joint share: branch 2 at q = (0, 0, 1/5), ×2, 7 cm⁻¹, 1.2 km/s, 52 ps, 5.0%; branch 3 at q = (0, 1/15, 0), ×2, 12 cm⁻¹, 2.4 km/s, 13 ps, 4.1%; branch 1 at q = (0, 1/15, 0), ×2, 6 cm⁻¹, 1.3 km/s, 28 ps, 2.5%; branch 2 at q = (1/7, 1/15, 0), ×4, 8 cm⁻¹, 1.2 km/s, 12 ps, 1.6%; branch 1 at q = (1/7, 0, 0), ×2, 5 cm⁻¹, 1.2 km/s, 14 ps, 1.3%; branch 2 at q = (0, 1/15, 1/5), ×4, 10 cm⁻¹, 1.5 km/s, 5.5 ps, 1.3%; branch 3 at q = (0, 1/15, 1/5), ×4, 15 cm⁻¹, 1.8 km/s, 3.5 ps, 1.1%; branch 2 at q = (1/7, 1/15, −1/5), ×4, 10 cm⁻¹, 1.2 km/s, 7.5 ps, 1.1%. The modes nearest Γ also stand for the longer waves that the mesh misses, so their shares, and those of the lowest frequencies, depend on the mesh. The four-phonon rates are sampled at random, so the lifetime and share of a mode that is scattered mostly that way can be far off.", "It would be 18% higher without four-phonon scattering, the same with one isotope of each element, and 1% lower by relaxation times, which treat every collision as resisting the flow. Tunnelling between modes gives 63% of it, or 0.17 W/(m K), which is left out of the shares of the heat above. Our own correction for the longest sound waves, which phono3py's mesh samples poorly, gives 4% of the conductivity. In grains of 100 nm, whose walls scatter every phonon, it is 0.26 W/(m K), or 96% as much. That includes 0.17 W/(m K) of tunnelling, which was calculated again with the walls' scattering added to the modes' widths. Of the heat in those grains, tunnelling aside, half is carried below 25 cm⁻¹ and nine tenths below 81, and the lowest three branches carry 49%. Tunnelling isn't calculated again for the mean values without four-phonon scattering and with one isotope of each element, but is held at 0.17 W/(m K).", "By the fitted force constants, the lowest optical mode at Γ is 16 cm⁻¹, with 61% of its kinetic energy on Pb (31% on Pb2 and 18% on Pb3) and 33% on Br (12% on Br1 and 12% on Br2); and the lowest mode of the waves that double the cell, at q = (0, 0, 1/2), is 6 cm⁻¹, with 59% of its kinetic energy on Pb (41% on Pb2 and 15% on Pb3) and 39% on Br (18% on Br2 and 13% on Br1). Under 40 cm⁻¹ the fit can be off by tens of cm⁻¹, and can hide a weak instability. A mode can be low because its atoms are heavy, so these shares needn't show which atom is held most loosely.", "At 600 K its phonons are strongly damped. Heat then also shifts their frequencies, which is left out, and can change the value by a third or more.", "In its harmonic spectrum, by frozen waves, a mode at Γ or on the zone's boundary is too soft, beside the calculation's noise, to be sure of its frequency or that it's real.", "The remaining notes are on the crystal's structure and ground state.", "The crystal's relaxation moved far from the starting structure."]}, "run_times": {"this_property": ["Drawing of randomly displaced supercells: 2 s on 4 vCPUs (AMD EPYC).", "r²SCAN+rVV10 single point, 104 runs: from 7 s (56 atoms, 4 k-points) to 63 s (70 atoms, 4 k-points) on 16 vCPUs, summing to 31 min.", "r²SCAN DFPT permittivity and Born charges with their ground state (14 atoms, 48 k-points, further k-points of its own for the field's response): 2.1 min on 16 vCPUs (Intel Xeon).", "phono3py and FourPhonon, phonon Boltzmann transport with three-phonon scattering and randomly sampled four-phonon processes, after a fit of force constants to given forces (14 atoms, 525 three-phonon q-points): 4.9 min on 16 vCPUs (AMD EPYC).", "Together these used 10 vCPU-hours."]}}